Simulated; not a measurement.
{"property": "formation energy and charge levels of a defect in a 2D semiconductor or insulator", "host": "monolayer GaTe (GaSe type)", "formula": "GaTe", "defect": "an interstitial of Ni inside the layer", "symbol": "Ni_i", "series": ["Interstitials in monolayer GaTe, with what is put in changing", "Monolayers with Ni as an interstitial, with the host changing"], "method": "Plane-wave PAW DFT in our DFT code, on a free-standing monolayer that repeats only in its plane, with no symmetry and no vibrations. r²SCAN+rVV10 made 97 rough relaxations in a cell of 36 sites at one k-point, from different sites, remade bonds, random moves and net spins, and from the lowest neutral shapes among 120 relaxations in a learned potential. The search had no starts from the learned potential PET-MAD. In 3,051 other cases its starts gave a neutral form over 0.1 eV (4% of a typical gap) below the other first starts' in 1.0%, and such a form of another defect in 2.4%. That test covered only neutral states. r²SCAN+rVV10 relaxed the lowest few at each charge in the main cell of 144 sites at Γ, and HSE06, which has no dispersion here, relaxed the lowest few of those, and each charge's shape at the next. r²SCAN+rVV10 also tried HSE06's lowest. rev-vdW-DF2 relaxed only r²SCAN+rVV10's lowest, or failing that HSE06's. Each of these three functionals has its own lattice, which is held. Forces were brought under 0.025 eV/Å. The charges from −2 to +2 were tried. The screened hybrid is a single point on HSE06's structure. It is r²SCAN with a share of exact exchange that follows the sheet's calculated screening, from 11% at short range to 100% at long range. Spin–orbit coupling is only in the values that name it, which are single points with any moment along the normal. Each listed charge's lowest state in the main cell was tested by our DFT code's search for lower electronic states. A charged cell is corrected to a lone defect by our own form of the dielectric-slab correction (after Komsa and others, Phys. Rev. X 4, 031044), with r²SCAN+rVV10's static polarisabilities and the far atoms' potentials.", "lab_check_and_known_error": "This kind missed its lab check for levels, sites and ionisation energies, and passed it for the type of doping. The levels were measured by tunnelling in Mo and W dichalcogenides on substrates, while these sheets are free, and are themselves uncertain by 0.1 to 0.35 eV. With spin–orbit shifts added, HSE06's one-electron levels missed 21 measured depths by 0.30 eV on average (14% of the gap, against a mark of 10%), mostly by being shallower, and ordered 87% of clearly different pairs rightly. Its charge transition levels missed 12 by 0.29 eV (15%), the screened hybrid's by 0.27 (14%), and both ordered only 55% rightly. HSE06 had the measured type of doping in 24 of 26 cases, and the site, shape or spin in 10 of 14, some of them measured on thicker crystals, and two hosts' ionisation energies missed by 3% on average. Before doubtful measurements were set aside those were 25 of 29, 10 of 15 and, for three hosts, 6%. No formation energy was checked against a measurement. In r²SCAN+rVV10, and mostly in Mo and W dichalcogenides, a cell about twice as large moved formation energies and levels by 0.02 eV on average (under 1% of the mean energy or gap), though a shallow carrier's can move by 0.2. In that functional VASP repeated 49 formation energies to 0.02 eV on average (0.7% of their mean size), and 99 levels to under 0.01 eV (0.3% of the gap). In 59 cases from across this kind, a search with three times the starts found an HSE06 state that was over 0.1 eV lower (4% of a typical gap) at 10 of 195 charges, by up to 0.85 eV, though at none in a Mo or W dichalcogenide.", "definitions": "A defect counts as named while its guests stay near their sites and no other atom leaves its own by most of a bond. Other defects of the same atoms, such as swaps, weren't searched in full. Charge transition levels are thermodynamic, between the lowest shapes and spins found at each charge, and include the weakly screened energy of charging a sheet in vacuum. Of the band gaps, only the screened hybrid's and G₀W₀'s have that energy too, so a level just beyond another method's edge (a negative depth) can be inside a free sheet's gap. The screened hybrid's depths can be a few tenths of an eV too large, as its gap is mostly wider than G₀W₀'s and lacks spin–orbit coupling. A substrate or a dielectric would narrow the gap, and make donors and acceptors shallower. A carrier spreads over the cell if its mean weight on the outer half of the atoms is over 60% of that on all. A charge that is only such a carrier isn't counted, and a method that doesn't hold a charge has no value for its levels. A defect that is positive at mid-gap acts as a donor, and one that is negative as an acceptor, while a neutral one may still be a deep trap. There two charges are given where a level lies within 0.1 eV, and a neutral defect's spread carrier counts as given up. The screening length is 2π times the in-plane polarisability. One-electron levels are Kohn–Sham eigenvalues above that method's valence band, aligned by the far atoms with no charge correction. They're among the ten bands on either side of the last filled one, less those that spread over the cell. Without spin or spin–orbit coupling each holds two electrons. HSE06's solid reservoirs have r²SCAN+rVV10's cells, which are scaled to its own minimum unless they hold layers, chains or molecules. In a limit that is rich in one of the host's elements, the monolayer sets the other's, and no further compound is considered. A method in which the monolayer is unstable against its elements has no such limits. Heights count from the bent sheet, and nearest atoms are in Å from the defect's middle, with z along the normal. Moments are Hirshfeld's. A small v is a vacancy.", "notes": ["The functionals differ over magnetic metals, and HSE06 suits them least, so formation energies from metallic Ni are less sure, though the levels don't rest on that. In HSE06, r²SCAN+rVV10 and rev-vdW-DF2 that metal has 0.9, 0.7 and 0.6 μB, and a cohesion of 3.4, 4.8 and 4.9 eV an atom.", "In HSE06 the level to the charge +2 lies well inside the valence band, and isn't listed.", "In the screened hybrid the charge -1 is stable over less than 0.15 eV, which is within the method's error.", "In the screened hybrid the charge -2 is stable over less than 0.15 eV, which is within the method's error."], "host_values": {"lattice_constants_Å": {"HSE06": [4.091], "r²SCAN+rVV10": [4.064], "rev-vdW-DF2": [4.107]}, "bonds_in_HSE06_Å": {"Ga–Ga": [2.45], "Ga–Te": [2.67]}, "band_gap_eV": {"HSE06": 2.17, "screened hybrid": 2.83, "r²SCAN+rVV10": 1.85, "rev-vdW-DF2": 1.45, "r²SCAN+rVV10 with spin–orbit coupling": 1.71, "G₀W₀ from r²SCAN, on HSE06's structure": 2.87}, "valence_band_from_the_vacuum_eV": {"HSE06": -5.73, "screened hybrid": -6.09, "r²SCAN+rVV10": -5.54, "rev-vdW-DF2": -5.5, "r²SCAN+rVV10 with spin–orbit coupling": -5.41}, "static_screening_length_in_r²SCAN+rVV10_Å": 44.5, "carriers_trapped_by_the_perfect_sheet": {"about": "In the same cells and methods, the sheet with no defect was searched for a pair of holes or of electrons that traps itself, from joined atoms and broken bonds, and in HSE06 for a single carrier, from a few distortions. A positive depth means that they are lower trapped than in the band, and a negative one that the state is metastable. No barrier to trapping was calculated, and none of this was checked against a measurement.", "states": [{"carriers": "a hole", "structure_in_HSE06": "No bond is made or broken. The largest moment is 0.07 μB, on Te.", "transition": "(+1/0)", "above_the_valence_band_eV": {"HSE06": -0.29, "screened hybrid": 0.07}}]}, "formation_energy_eV_per_formula_unit": {"HSE06": -0.93, "r²SCAN+rVV10": -0.72, "rev-vdW-DF2": -0.58}}, "formation_energy_when_neutral_eV": {"from fcc Ni": {"HSE06": 0.68, "r²SCAN+rVV10": 0.83, "rev-vdW-DF2": 0.77}}, "energy_released_as_the_free_neutral_atom_joins_the_sheet_eV": {"HSE06": 2.69, "r²SCAN+rVV10": 4.02, "rev-vdW-DF2": 4.1}, "charge_with_the_Fermi_level_at_mid_gap": {"HSE06": "0", "screened hybrid": "0", "r²SCAN+rVV10": "0", "rev-vdW-DF2": "0"}, "charges_stable_within_the_gap": {"HSE06": [1, 0], "screened hybrid": [1, 0, -1, -2]}, "charge_transition_levels": [{"transition": "(+1/0)", "from_the_vacuum_eV": {"HSE06": -4.93, "screened hybrid": -5.13, "r²SCAN+rVV10": -5.26, "rev-vdW-DF2": -5.41, "r²SCAN+rVV10 with spin–orbit coupling": -5.24}, "above_the_valence_band_eV": {"HSE06": 0.8, "screened hybrid": 0.96, "r²SCAN+rVV10": 0.28, "rev-vdW-DF2": 0.09, "r²SCAN+rVV10 with spin–orbit coupling": 0.17}, "below_the_conduction_band_eV": {"HSE06": 1.37, "screened hybrid": 1.87, "r²SCAN+rVV10": 1.57, "rev-vdW-DF2": 1.37, "r²SCAN+rVV10 with spin–orbit coupling": 1.55}}, {"transition": "(0/-1)", "caution": "Some of these results are doubtful; see the notes after them.", "from_the_vacuum_eV": {"HSE06": -3.3, "screened hybrid": -3.38, "r²SCAN+rVV10": -3.32, "rev-vdW-DF2": -3.59, "r²SCAN+rVV10 with spin–orbit coupling": -3.33}, "above_the_valence_band_eV": {"HSE06": 2.42, "screened hybrid": 2.71, "r²SCAN+rVV10": 2.22, "rev-vdW-DF2": 1.91, "r²SCAN+rVV10 with spin–orbit coupling": 2.08}, "below_the_conduction_band_eV": {"HSE06": -0.25, "screened hybrid": 0.12, "r²SCAN+rVV10": -0.37, "rev-vdW-DF2": -0.46, "r²SCAN+rVV10 with spin–orbit coupling": -0.37}, "notes_on_the_results": {"caution": ["At the charge -1 the carrier is lower when spread over the cell in r²SCAN+rVV10, where a higher state that holds it is counted."]}}, {"transition": "(-1/-2)", "caution": "Some of these results are doubtful; see the notes after them.", "from_the_vacuum_eV": {"HSE06": -3.29, "screened hybrid": -3.35, "r²SCAN+rVV10": -3.34, "rev-vdW-DF2": -3.53, "r²SCAN+rVV10 with spin–orbit coupling": -3.34}, "above_the_valence_band_eV": {"HSE06": 2.44, "screened hybrid": 2.74, "r²SCAN+rVV10": 2.2, "rev-vdW-DF2": 1.97, "r²SCAN+rVV10 with spin–orbit coupling": 2.07}, "below_the_conduction_band_eV": {"HSE06": -0.27, "screened hybrid": 0.09, "r²SCAN+rVV10": -0.35, "rev-vdW-DF2": -0.52, "r²SCAN+rVV10 with spin–orbit coupling": -0.36}, "notes_on_the_results": {"caution": ["At the charge -1 the carrier is lower when spread over the cell in r²SCAN+rVV10, where a higher state that holds it is counted."]}}], "agreement_of_the_methods": "HSE06, r²SCAN+rVV10 and rev-vdW-DF2 agree on the sign of the formation energy from the elements, and span 0.15 eV, or 18% of the largest. HSE06, screened hybrid, r²SCAN+rVV10 and rev-vdW-DF2 agree on its charge at mid-gap. From the vacuum, the 4 functionals' (+1/0) levels span 0.48 eV, or 22% of HSE06's gap. From the vacuum, the 4 functionals' (0/-1) levels span 0.29 eV, or 13% of HSE06's gap. From the vacuum, the 4 functionals' (-1/-2) levels span 0.24 eV, or 11% of HSE06's gap.", "states": [{"charge": 1, "method": "HSE06", "net_spin_μB": 1, "structure": "One Ni lies in the sheet's middle plane, in line with a site of Te along the normal, with 6 Ga at 2.65 Å and 2 Te at 2.67 Å.", "largest_moments_μB": ["Ni 0.78"], "Bader_charges_e": ["Ni +0.05"], "one_electron_levels_in_the_gap_eV": {"HSE06": ["1.63: down, empty, 39% on Ga, 39% on Ni, 22% on Te"], "r²SCAN+rVV10 with spin–orbit coupling": ["0.48: empty"]}, "charge_correction_eV": 0.67, "nearest_atoms": ["Ni 0.00 0.00 0.00", "Ga 2.01 1.16 -1.26", "Ga 2.01 1.16 1.27", "Ga -2.02 1.16 1.27", "Ga -2.02 1.16 -1.27", "Ga 0.00 -2.33 1.27", "Ga 0.00 -2.33 -1.27", "Te 0.00 0.00 2.67", "Te 0.00 0.00 -2.67"]}, {"charge": 0, "method": "HSE06", "net_spin_μB": 0, "structure": "One Ni lies in the sheet's middle plane, in line with a site of Te along the normal, with 2 Te at 2.61 Å and 6 Ga at 2.62 Å.", "Bader_charges_e": ["Ni -0.22"], "one_electron_levels_in_the_gap_eV": {"HSE06": ["0.51: filled, 36% on Te, 34% on Ga, 30% on Ni"], "r²SCAN+rVV10 with spin–orbit coupling": ["0.04 (×2): filled", "0.45 (×2): filled"]}, "nearest_atoms": ["Ni 0.00 0.00 0.00", "Te 0.00 0.00 2.61", "Te 0.00 0.00 -2.61", "Ga 0.00 -2.32 1.22", "Ga 2.01 1.16 1.22", "Ga 2.01 1.16 -1.23", "Ga -2.01 1.16 1.22", "Ga -2.01 1.16 -1.23", "Ga 0.00 -2.32 -1.23"]}, {"charge": -1, "method": "HSE06", "net_spin_μB": 1, "structure": "One Ga lies 0.51 Å inwards and 1.34 Å sideways from a site of Ga, with 1 Ni at 2.43 Å, 1 Ga at 2.45 Å and 2 Te at 2.74 Å. From it, that site's other neighbours are 1 Te at 4.06 Å. One Ni lies 0.10 Å from the sheet's middle plane, in a hollow, with 5 Ga at 2.43 and 2.46 (×4) Å and 2 Te at 2.61 and 2.70 Å.", "largest_moments_μB": ["Ni 0.46"], "Bader_charges_e": ["Ga +0.46", "Ni -0.29"], "one_electron_levels_in_the_gap_eV": {"HSE06": ["0.02: up, filled, 68% on Te, 31% on Ga", "0.10: up, filled, 63% on Te, 25% on Ga, 12% on Ni", "0.21: up, filled, 65% on Te, 29% on Ga, 7% on Ni", "1.03: up, filled, 46% on Ga, 43% on Te, 11% on Ni", "0.04: down, filled, 68% on Te, 31% on Ga", "0.17: down, filled, 67% on Te, 22% on Ga, 11% on Ni", "0.45: down, filled, 49% on Te, 29% on Ga, 22% on Ni", "1.90: down, empty, 40% on Ga, 32% on Te, 28% on Ni"], "r²SCAN+rVV10 with spin–orbit coupling": ["0.07 (×2): filled", "0.18: filled", "0.23: filled", "0.32: filled", "0.46: filled", "0.89: filled", "1.21: empty"]}, "charge_correction_eV": 0.66, "nearest_atoms": ["Ga 0.00 0.34 0.73", "Ni 0.00 -2.02 0.12", "Ga 0.00 1.73 -1.28", "Ga 2.02 -1.67 -1.21", "Ga -2.03 -1.67 -1.21", "Ga 2.12 -1.78 1.34", "Ga -2.12 -1.78 1.34", "Te 0.00 -3.12 2.49", "Te 0.00 4.00 2.48", "Te -2.04 0.56 2.55", "Te 2.04 0.56 2.55", "Te 0.00 -3.10 -2.35", "Ga 0.00 -5.49 1.28", "Ga 0.00 -5.48 -1.17", "Te 2.08 0.55 -2.65", "Te -2.08 0.55 -2.65", "Ga -1.94 5.20 1.28", "Ga 1.94 5.20 1.28", "Ga 4.03 1.68 1.20", "Ga -4.03 1.68 1.20"]}, {"charge": -2, "method": "HSE06", "net_spin_μB": 0, "structure": "One Ga lies 0.52 Å inwards and 1.38 Å sideways from a site of Ga, with 1 Ni at 2.38 Å, 1 Ga at 2.47 Å and 2 Te at 2.77 Å. From it, that site's other neighbours are 1 Te at 4.15 Å. One Ni lies in the sheet's middle plane, in a hollow, with 5 Ga at 2.38, 2.42 (×2) and 2.50 (×2) Å and 2 Te at 2.58 and 2.60 Å.", "Bader_charges_e": ["Ga +0.46", "Ni -0.42"], "one_electron_levels_in_the_gap_eV": {"HSE06": ["0.04 (×2): filled, 63% on Te, 26% on Ga, 11% on Ni", "0.12: filled, 65% on Te, 32% on Ga", "0.25: filled, 76% on Te, 19% on Ga", "0.54: filled, 40% on Te, 32% on Ni, 29% on Ga", "1.28: filled, 43% on Ga, 40% on Te, 17% on Ni"], "r²SCAN+rVV10 with spin–orbit coupling": ["0.01 (×2): filled", "0.10 (×2): filled", "0.19 (×2): filled", "0.31 (×2): filled", "0.59 (×2): filled", "1.11 (×2): filled"]}, "charge_correction_eV": 2.62, "nearest_atoms": ["Ga 0.00 0.30 0.71", "Ni 0.00 -1.99 0.06", "Ga -2.04 -1.60 -1.18", "Ga 2.04 -1.60 -1.18", "Ga 0.00 1.78 -1.26", "Ga 2.16 -1.75 1.29", "Ga -2.16 -1.74 1.29", "Te 0.00 -3.09 2.39", "Te 0.00 -3.09 -2.30", "Te 0.00 4.04 2.51", "Te -2.03 0.57 2.57", "Te 2.03 0.57 2.57", "Ga 0.00 -5.48 1.26", "Ga 0.00 -5.48 -1.19", "Te 2.07 0.58 -2.67", "Te -2.07 0.58 -2.67", "Ga 3.99 1.67 1.21", "Ga -4.00 1.67 1.21", "Ga -1.93 5.21 1.27", "Ga 1.94 5.21 1.27"]}], "lowest_neutral_shapes_of_the_search": [{"method": "r²SCAN+rVV10, roughly, in the small cell", "above_the_lowest_eV": 0.0, "net_spin_μB": 0, "structure": "One Ni lies in the sheet's middle plane, in line with a site of Te along the normal, with 6 Ga at 2.58 (×4) and 2.60 (×2) Å and 2 Te at 2.66 Å."}, {"method": "r²SCAN+rVV10, roughly, in the small cell", "above_the_lowest_eV": 0.42, "net_spin_μB": 0, "structure": "One Ni lies 1.81 Å from the sheet's middle plane, in a hollow, with 3 Ga at 2.40 (×2) and 2.47 Å and 3 Te at 2.54 and 2.56 (×2) Å."}, {"method": "r²SCAN+rVV10, roughly, in the small cell", "above_the_lowest_eV": 1.12, "net_spin_μB": 0, "structure": "One Ni lies in the sheet's middle plane, in a hollow, with 6 Ga at 2.48 (×3), 2.50 (×2) and 2.52 Å."}, {"method": "r²SCAN+rVV10, roughly, in the small cell", "above_the_lowest_eV": 1.78, "net_spin_μB": 2, "structure": "One Ni lies 2.10 Å from the sheet's middle plane, in a hollow, with 3 Ga at 2.44 (×2) and 2.71 Å and 3 Te at 2.44 and 2.56 (×2) Å."}], "run_times": ["r²SCAN+rVV10 single point in our DFT code (36 atoms): 15 s on 4 vCPUs (AMD EPYC).", "r²SCAN+rVV10 rough relaxations of the search, up to eight in turn, in our DFT code, 21 runs (37 atoms): 48 to 1,249 s each on 4 vCPUs (AMD EPYC 9755).", "relaxations with a learned potential, and not DFT (37 atoms): 9 s on one shared H100.", "r²SCAN+rVV10 single point in our DFT code, 7 runs (144 to 145 atoms): 76 to 509 s each on 16 vCPUs (AMD EPYC, AMD EPYC 9755).", "r²SCAN+rVV10 relaxation in our DFT code, 13 runs (145 atoms): 265 to 1,448 s each on 16 vCPUs (AMD EPYC 9755, Intel Xeon 6975P-C).", "HSE06 single point in our DFT code (144 atoms): 19 s on one H200.", "HSE06 relaxation in our DFT code, 10 runs (145 atoms): 17 to 41 s each on one H100.", "HSE06 search for a lower electronic state in our DFT code, 6 runs (145 atoms): 74 to 189 s each on one H100.", "r²SCAN+rVV10 search for a lower electronic state in our DFT code, in which at least one calculation stopped for want of memory, 4 runs (145 atoms): 642 to 1,271 s each on 16 vCPUs (AMD EPYC 9755).", "r²SCAN+rVV10 search for a lower electronic state in our DFT code, 4 runs (145 atoms): 23 to 36 s each on one H100.", "screened hybrid single point in our DFT code (144 atoms): 62 s on one H200.", "screened hybrid single point with a search for a lower electronic state in our DFT code, 5 runs (145 atoms): 88 to 235 s each on one H100.", "rev-vdW-DF2 single point in our DFT code (144 atoms): 58 s on 16 vCPUs (AMD EPYC).", "rev-vdW-DF2 relaxation with a search for a lower electronic state in our DFT code, 5 runs (145 atoms): 214 to 811 s each on 16 vCPUs (AMD EPYC 9755).", "r²SCAN+rVV10 spin–orbit single point in our DFT code (144 atoms): 23 s on one H200.", "r²SCAN+rVV10 spin–orbit single point with a search for a lower electronic state in our DFT code, 5 runs (145 atoms): 32 to 69 s each on one H100.", "r²SCAN+rVV10 search for a lower electronic state in our DFT code (145 atoms): 2,187 s on 16 vCPUs (AMD EPYC 9845)."]}